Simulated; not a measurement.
{"formula": "VO(HPO4)·2H2O", "space_group": "P2_1/c", "property": "magnetic ordering temperature, exchange couplings and magnons", "method": {"name": "r²SCAN+U+rVV10 (U = 1 eV on V) fit to collinear orders' energies, with a classical Monte Carlo", "program": "The DFT code and UppASD 6.0.2", "known_error": "On oxides and fluorides with a U it was mostly too low, and came within a quarter of the measured ordering temperature for 7 of 9 in our first test but only 1 of 11 in a second, where it gave 0.1 to 2 times the measured one, and it was far too high for a ferromagnetic iodide."}, "notes": ["The couplings are from the energies of collinear orders, with the relaxed crystal held. 16 runs were made, in cells of up to 112 atoms. The k-meshes have 12 to 24 points.", "The Curie–Weiss temperature is much rougher than an ordering temperature, and can have the wrong sign where couplings compete.", "A coupling's neighbours are the number of such pairs that an atom of its first site has, on average.", "With the same couplings, quantum spins S would have mean-field and Curie–Weiss temperatures (S + 1)/S times as large as these classical ones.", "With a U the couplings and magnons may still be too strong. Classical spins order too low, which can hide that in the temperature.", "The remaining notes are on the crystal's structure and ground state.", "r²SCAN+U+rVV10 can choose the wrong magnetic order, or give one to a crystal that really has none.", "A U can give moments to a compound with one d electron that really has none, as it does the metal SrVO₃, and VO₂, whose ions really pair."], "caution": "Some of these results are doubtful; see the notes after them.", "values": {"neel_temperature_K": 1.6, "mean_field_temperature_K": 6.4, "curie_weiss_temperature_K": 0.58, "model_keeps_the_order": true, "magnon_bandwidth_meV": 4.5, "fastest_magnon_speed_km_per_s": 0.79, "mean_spins_with_what_they_induce_μB": {"V": 1.0}, "chief_couplings": [{"pair": "V–V", "distance_Å": 3.62, "neighbours": 2, "spins": "parallel", "J_meV": 0.44}, {"pair": "V–V", "distance_Å": 4.98, "neighbours": 2, "spins": "opposed", "J_meV": 0.09}, {"pair": "V–V", "distance_Å": 5.11, "neighbours": 1, "spins": "opposed", "J_meV": -0.96}, {"pair": "V–V", "distance_Å": 5.19, "neighbours": 1, "spins": "opposed", "J_meV": 0.02}, {"pair": "V–V", "distance_Å": 6.99, "neighbours": 1, "spins": "opposed", "J_meV": 0.01}, {"pair": "V–V", "distance_Å": 7.2, "neighbours": 2, "spins": "parallel", "J_meV": 0.01}]}, "structure": {"cell": {"a": 7.401, "b": 7.201, "c": 9.448, "beta": 94.39}, "sites": [["V", "4e", 0.024, 0.1405, 0.2539], ["H", "4e", 0.1833, 0.0146, 0.0413], ["H", "4e", 0.337, 0.0232, 0.1685], ["H", "4e", 0.3596, 0.0182, 0.7463], ["H", "4e", 0.4807, 0.6697, 0.8882], ["H", "4e", 0.447, 0.1744, 0.8481], ["P", "4e", 0.2264, 0.6516, 0.988], ["O", "4e", 0.0636, 0.1407, 0.7879], ["O", "4e", 0.1217, 0.6785, 0.428], ["O", "4e", 0.1781, 0.475, 0.9067], ["O", "4e", 0.2049, 0.6338, 0.1471], ["O", "4e", 0.226, 0.0853, 0.1265], ["O", "4e", 0.4353, 0.6939, 0.983], ["O", "4e", 0.4703, 0.0902, 0.7712]], "relaxed_in": "r²SCAN+U+rVV10 (U = 1 eV on V)", "starting_structure": "a measured one from the Crystallography Open Database"}, "ground_state": {"method": "r²SCAN+U+rVV10", "program": "dft", "energy_above_hull_meV_per_atom": 0, "magnetic_order": "antiferromagnetic"}, "notes_on_the_results": {"notes": ["They are fitted to E = −Σ J e·e over pairs of unit vectors, so a positive J favours parallel spins. There are 8 couplings, out to 7.4 Å, which take in those of longer bonds. Of the couplings, 2 are too small to tell from none, and taken as none. The fit has no separate term for one bond within that reach, at 7.35 Å, so its coupling is either missing or taken in by others. The fit misses the energies by 0.01 meV per spin, where those energies span 1.8 meV per spin.", "All of one atom's couplings add up to: V +1.65 meV. In such a sum each counts as positive where it favours this order. In the model, parallel spins lie 0.75 meV per spin above this order, with the structure held.", "In the model this order is stable against every small turn, so no spiral, canting or other order lies lower.", "In one direction its order has next to no stiffness, since its layers or chains are hardly coupled or since couplings cancel, and a lone layer or chain of such spins never quite orders. So the Monte Carlo's figure is only an estimate: the temperature at which the order spreads across the finite sample that was simulated, or across one of its layers. Whether and where the real crystal orders would depend on its anisotropy and on quantum fluctuations, which are left out.", "The magnons are from linear spin-wave theory without anisotropy. The long waves' speed in the slowest direction couldn't be settled.", "The remaining notes are on the crystal's structure and ground state.", "Its volume ends 6% smaller than in the measured structure from which it began. The calculation leaves out thermal and zero-point expansion."]}, "run_times": {"this_property": ["r²SCAN+U+rVV10 single point, 16 runs (spin-polarised): from 16 s (56 atoms, 24 k-points) to 60 s (112 atoms, 12 k-points) on 16 vCPUs, summing to 9.2 min.", "UppASD, classical Heisenberg Monte Carlo temperature scan with the model's ground state and spin waves (4 spins and 18 couplings per cell, supercells of some thousands of spins): 39 s on 16 vCPUs (AMD EPYC).", "Together these used 2.6 vCPU-hours."]}}